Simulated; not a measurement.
{"formula": "BaCo4Sb2O12", "space_group": "I4/m", "property": "band gap", "method": {"name": "HSE06, without phonons or spin–orbit coupling, but for the values that name the coupling", "program": "dft", "known_error": "In our tests on eight compounds of Cr, Fe, Co or Ni without moments, HSE06's gap was always wider than the measured one, by 0.5 to 2.3 eV, about as much as it lay above plain r²SCAN's."}, "notes": ["If this gap lies between the filled and the empty d levels of Co, HSE06 may overstate it, since in pyrite it sets such levels over 1 eV farther apart than GW does (Zhang and Jiang, 2021, Front. Chem. 9, 747972).", "HSE06's band edges were sought on its k-mesh, at points where the ground state's bands lie at or near their edges, and where its own levels pointed to a narrower gap. So a place that symmetry doesn't fix is usually taken from those bands, and is only rough.", "Coordinates of k are in the reciprocal axes of the conventional cell."], "structure": {"cell": {"a": 9.834, "c": 8.823}, "sites": [["Ba", "4e", 0, 0, 0.2115], ["Co", "16i", 0.1522, 0.3292, 0.1662], ["Sb", "8h", 0.1601, 0.6463, 0], ["O", "8h", 0.1486, 0.1983, 0], ["O", "8h", 0.1594, 0.4492, 0], ["O", "16i", 0.0402, 0.6708, 0.1741], ["O", "16i", 0.1554, 0.2006, 0.332]], "relaxed_in": "r²SCAN+U (U = 2.3 eV on Co)", "starting_structure": "a guess, made by putting other elements into another crystal's structure, and relaxing or resizing it with learned potentials"}, "values": {"band_gap_eV": 3.73, "gap_type": "indirect, but nearly direct", "valence_top_at": "zone-boundary point k = (1, 0, 0)", "conduction_bottom_at": "near k = (0.33, 0.47, 0)", "least_direct_gap_eV": 3.75, "least_direct_gap_at": "near k = (0.37, 0.5, 0)", "band_gap_with_spin_orbit_eV": 3.72}, "ground_state": {"method": "r²SCAN+U", "program": "dft", "energy_above_hull_meV_per_atom": 7, "band_gap_eV": 2.36, "band_gap_with_spin_orbit_eV": 2.35, "magnetic_order": "none"}, "notes_on_the_results": {"notes": ["The gap with spin–orbit coupling is HSE06's, less the 0.01 eV that the coupling takes from the gap in r²SCAN on this structure."]}, "run_times": {"this_property": ["HSE06 single point with band energies (38 atoms, 3×3×3 k-mesh, bands at 7 k-points): 76 s on 16 vCPUs (AMD EPYC).", "r²SCAN single point (38 atoms, 3×3×3 k-mesh): 17 s on 4 vCPUs (AMD EPYC).", "r²SCAN single point (38 atoms, 96 k-points): 14 s on 16 vCPUs (AMD EPYC).", "r²SCAN single point with band energies, 3 runs (38 atoms, 3×3×3 k-mesh): from 20 s (bands at 41 k-points) to 28 s (bands at 46 k-points) on 16 vCPUs (AMD EPYC), summing to 70 s.", "r²SCAN+SOC single point with band energies (38 atoms, 3×3×3 k-mesh, with a search for the band edges over many further k-points): 29 s on 16 vCPUs (AMD EPYC).", "Together these used 52 vCPU-minutes.", "Of these, the runs added for a hybrid functional (methods run: HSE06) used 20 vCPU-minutes.", "Of these, the runs added for a study of the band edges with spin–orbit coupling (methods run: r²SCAN, r²SCAN+SOC) used 31 vCPU-minutes.", "A calculation may also rest on runs that weren't added for it."]}}